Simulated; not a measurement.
{"formula": "Tl2SI6", "space_group": "Fm-3m", "property": "spin–orbit splittings at the band edges", "method": {"name": "r²SCAN with spin–orbit coupling", "program": "dft", "known_error": "In our tests on 11 semiconductors with no atom heavier than tellurium, r²SCAN's split-off energies were typically 5% under the measured ones (in Carrier and Wei, arXiv:cond-mat/0403409), while its gaps are usually too narrow, and its spin splittings have had only one test against measurement (Sakano et al., arXiv:1205.3005)."}, "notes": ["The bands, and so the gap, were made self-consistent with spin–orbit coupling, with no atom moved.", "The crystal has an inversion, which with time reversal keeps every level twofold, so no band's spins are split.", "The remaining notes are on the crystal's structure and ground state.", "The ground state's two gaps alone don't show whether spin–orbit coupling has inverted the bands.", "With spin–orbit coupling a gap in r²SCAN+rVV10 is usually too narrow, unless the bands are inverted, so it needn't be nearer the real one than the gap without."], "caution": "Some of these results are doubtful; see the notes after them.", "structure": {"cell": {"a": 10.955}, "sites": [["Tl", "8c", 0.25, 0.25, 0.25], ["S", "4a", 0, 0, 0], ["I", "24e", 0.2479, 0, 0]], "relaxed_in": "r²SCAN+rVV10", "starting_structure": "a guess, made by putting other elements into a known structure and scaling its cell"}, "values": {"r²SCAN_gap_without_the_coupling_eV": 0.32, "r²SCAN_gap_with_the_coupling_eV": 0.16, "valence_top_at": "Γ", "conduction_bottom_at": "L", "valence_split_off_energy_eV": 0.6, "valence_spin_splitting_meV": 0, "valence_spin_splitting_coefficient_α_eV_Å": 0, "conduction_spin_splitting_meV": 0, "conduction_spin_splitting_coefficient_α_eV_Å": 0}, "ground_state": {"method": "r²SCAN+rVV10", "program": "dft", "energy_above_hull_meV_per_atom": 132, "magnetic_order": "none"}, "notes_on_the_results": {"notes": ["In so narrow a gap the coupling may have inverted the bands, which this calculation doesn't check.", "Without the coupling, the valence edge at Γ is a threefold level. With it, the edge there is fourfold, counting spins, and a twofold level lies 596 meV lower, which is the split-off energy.", "Without the coupling, the conduction edge isn't a threefold level that lies clear of the other bands, so it gets no split-off energy.", "The remaining notes are on the crystal's structure and ground state.", "Another structure of this formula, one built by analogy with a form of Tl₂TeI₆, in space group P2_1/c, lies 21 meV per atom below the crystal.", "In r²SCAN+rVV10, a gap as narrow as this crystal's is often half the real one, or less."]}, "run_times": {"this_property": ["r²SCAN single point, 2 runs (9 atoms): 7 s (3×3×3 k-mesh) and 16 s (5×5×5 k-mesh) on 4 vCPUs (Intel Xeon).", "r²SCAN single point with band energies, 2 runs (9 atoms, 4×4×4 k-mesh): 14 s (bands at 33 k-points) and 21 s (bands at 13 k-points) on 4 vCPUs (Intel Xeon).", "r²SCAN+SOC single point with band energies (9 atoms, 4×4×4 k-mesh, with a search for the band edges over many further k-points): 10 s on 16 vCPUs (Intel Xeon).", "Together these used 6.5 vCPU-minutes."]}}